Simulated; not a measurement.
{"formula": "ScZr2Pd3", "space_group": "P4/mmm", "property": "relaxed structure and formation energy", "method": {"name": "r²SCAN", "program": "dft", "known_error": "On alloys and other crystals with few anions or none in our tests, it missed measured formation enthalpies by 0.05 eV per atom and volumes by 1.5% on average. Its competing phases and elements may have used any of our builds. Put on one zero, their energies agreed within 0.13 meV per atom in nine of ten, but about one magnetic run in fifty ended in another state."}, "notes": ["A learned potential took the relaxation's first steps, and DFT finished it. No distortion of lower symmetry was looked for, except any that an order of spins or orbitals brings, so the crystal may be unstable against one.", "The hull is built from a list of measured and predicted phases of these elements, in the same method. Most of those were relaxed by a learned potential and then loosely by DFT, which in a few left the potential's cell as it was.", "In our tests the cohesive energies of 22 transition metals missed by 0.4 eV per atom on average, and a compound carries its elements' errors in proportion.", "The states at the Fermi level are averaged over about 0.1 eV.", "A label such as Pd1 counts that element's sites, in the structure's order.", "The formation energy is relative to hcp Sc (ferromagnetic in r²SCAN, unlike the real metal; the moments lower that metal by about 40 meV per Sc atom), ω-Zr (lower in r²SCAN than its usual form) and fcc Pd (ferromagnetic in r²SCAN, unlike the real metal; the moments lower that metal by about 10 meV per Pd atom).", "Our list of phases has no other structure of this formula, so none was compared."], "caution": "Some of these results are doubtful; see the notes after them.", "structure": {"cell": {"a": 3.253, "c": 10.384}, "sites": [["Sc", "1a", 0, 0, 0], ["Zr", "2g", 0, 0, 0.3307], ["Pd", "1d", 0.5, 0.5, 0.5], ["Pd", "2h", 0.5, 0.5, 0.1587]], "relaxed_in": "r²SCAN", "before_relaxation": {"source": "a calculated one from the Alexandria database", "space_group": "P4/mmm", "cell": {"a": 3.378, "c": 9.824}, "sites": [["Sc", "1a", 0, 0, 0], ["Zr", "2g", 0, 0, 0.3331], ["Pd", "1d", 0.5, 0.5, 0.5], ["Pd", "2h", 0.5, 0.5, 0.1638]]}}, "values": {"formation_energy_eV_per_atom": -0.685, "energy_above_hull_meV_per_atom": 71, "cohesive_energy_eV_per_atom": 5.3, "band_gap_eV": 0.0, "states_at_fermi_level_per_eV_per_atom": 0.81, "unenhanced_sommerfeld_coefficient_mJ_per_K2_per_mol_of_atoms": 1.91, "density_g_per_cm3": 8.26, "volume_Å3_per_atom": 18.31, "magnetic_order": "antiferromagnetic", "kind_of_order_is_decided_in_this_method": false, "net_moment_μB_per_formula_unit": 0.0, "dimensions_of_bonding": 3, "is_polar": false, "nearest_neighbours_Å": {"Sc–Pd": 2.83, "Zr–Pd": 2.9}, "neighbours": {"Sc": "8 Pd at 2.83 Å, 4 Sc at 3.25 Å and 2 Zr at 3.43 Å", "Zr": "8 Pd (4 at 2.90 and 4 at 2.91 Å), 5 Zr (4 at 3.25 and 1 at 3.52 Å) and 1 Sc at 3.43 Å", "Pd1": "8 Zr at 2.90 Å and 4 Pd at 3.25 Å", "Pd2": "4 Sc at 2.83 Å, 4 Zr at 2.91 Å and 5 Pd (4 at 3.25 and 1 at 3.30 Å)"}, "lowest_mixture_of_other_formulas": [{"formula": "ZrPd", "space_group": "Cmcm", "share_of_atoms": 0.667, "formation_energy_eV_per_atom": -0.68, "structure_is_from": "the Materials Project"}, {"formula": "ScPd", "space_group": "Pm-3m", "share_of_atoms": 0.333, "formation_energy_eV_per_atom": -0.908, "structure_is_from": "the Materials Project"}], "energy_above_that_mixture_meV_per_atom": 71}, "notes_on_the_results": {"notes": ["Without a learned potential's first steps, DFT ends in a similar structure, which isn't clearly lower.", "The magnetic order is undecided, since the lowest states are too close to rank with confidence. DFT often gives a metal weak moments that the real one lacks, so this one's may not be real."]}, "run_times": {"relaxation_and_ground_state": ["The learned potential PET-MAD, first guess at the structure, which DFT may not use (6 atoms): 13 s on 4 vCPUs (Intel Xeon).", "r²SCAN single point, 34 runs: from 7 s (6 atoms, 288 k-points, light settings) to 37 s (12 atoms, 144 k-points, spin-polarised, light settings) on 4 vCPUs (AMD EPYC), summing to 10 min.", "r²SCAN relaxation, 3 runs (6 atoms): from 8 s (768 k-points, 4 steps) to 20 s (768 k-points, spin-polarised, 5 steps) on 16 vCPUs (AMD EPYC), summing to 39 s.", "r²SCAN relaxation, 2 runs (6 atoms): 9 s (128 k-points, 4 steps) and 20 s (324 k-points, 6 steps) on 4 vCPUs (AMD EPYC).", "r²SCAN single point with band energies (6 atoms, 768 k-points, bands at 196 k-points, spin-polarised): 17 s on 16 vCPUs (AMD EPYC).", "Together these used 60 vCPU-minutes."]}}